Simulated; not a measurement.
{"formula": "CaPbMnBr6", "space_group": "P-31c", "property": "electric field gradients and quadrupole couplings", "method": {"name": "r²SCAN+U+rVV10 (U = 1.7 eV on Mn)", "program": "dft", "known_error": "In our tests on 74 crystals, none a known magnet or with a U, 83 quadrupole couplings lay typically 10% from the measured ones, but small ones can be far off, and in four salts with nearly degenerate d orbitals Fe's Mössbauer splittings were mostly 1.6 to 3 times too large."}, "notes": ["The gradients are for atoms at rest. Vzz is the tensor's principal value of largest size. A coupling is the size of eQVzz/h, for the isotope's tabulated quadrupole moment Q (Stone, IAEA, INDC(NDS)-0833, 2021).", "Spin–orbit coupling is left out, which can move the gradients at and beside Pb. In our tests it moved some heavy elements' by next to nothing, and Bi's in Bi₂Se₃ by over half.", "We haven't compared a gradient at Pb with measurement, so the known error doesn't cover it.", "The gradients are those of the magnetic state, whose order, uneven filling of the orbitals or slight distortion can give a site a gradient or an asymmetry that the structure's symmetry forbids. Where it makes a site's atoms differ, the largest is given. An NQR line leaves out the hyperfine field of that order, which would split it.", "The remaining notes are on the crystal's structure and ground state.", "In our tests on five chlorides and bromides, the gap in r²SCAN with a U was up to 1.5 eV too narrow.", "With spin–orbit coupling a gap in r²SCAN+U+rVV10 is usually too narrow, so it needn't be nearer the real one than the gap without.", "r²SCAN+U+rVV10 can choose the wrong magnetic order, or give one to a crystal that really has none."], "caution": "Some of these results are doubtful; see the notes after them.", "structure": {"cell": {"a": 7.121, "c": 12.899}, "sites": [["Ca", "2c", "1/3", "2/3", 0.25], ["Pb", "2b", 0, 0, 0], ["Mn", "2d", "2/3", "1/3", 0.25], ["Br", "12i", 0.0193, 0.3645, 0.6288]], "relaxed_in": "r²SCAN+U+rVV10 (U = 1.7 eV on Mn)", "starting_structure": "a calculated one from the Alexandria database"}, "values": {"sites": {"Ca": {"Vzz_1e21_V_per_m2": 0.51, "asymmetry": 0.0, "isotope": "43Ca", "quadrupole_coupling_size_MHz": 0.507, "highest_NQR_line_MHz": 0.109}, "Pb": {"Vzz_1e21_V_per_m2": 0.53, "asymmetry": 0.0}, "Mn": {"Vzz_1e21_V_per_m2": -0.111, "asymmetry": 0.0, "isotope": "55Mn", "quadrupole_coupling_size_MHz": 0.884, "highest_NQR_line_MHz": 0.265}, "Br": {"Vzz_1e21_V_per_m2": 15.9, "asymmetry": 0.94, "Vzz_axis": "at 29° to its shortest bond (to Mn)", "isotope": "79Br", "quadrupole_coupling_size_MHz": 119, "highest_NQR_line_MHz": 67.4}}}, "ground_state": {"method": "r²SCAN+U+rVV10", "program": "dft", "energy_above_hull_meV_per_atom": 31, "magnetic_order": "antiferromagnetic"}, "notes_on_the_results": {"notes": ["By Löwdin's projections, Br's p orbital along the axis of Vzz holds 1.75 electrons, and the two across it 1.88 each on average. These counts move charge from anions to cations, so they compare only between sites with like neighbours, and to about 0.03 electron. In our tests an imbalance of under 0.2 electron followed the gradient poorly.", "Where the asymmetry is near 1, Vzz's sign and axis say little.", "The remaining notes are on the crystal's structure and ground state.", "The spins lie 7.1 Å or more apart and hardly couple, so they would be paramagnetic at all but the lowest temperatures."]}, "run_times": {"this_property": ["r²SCAN+U+rVV10 single point with electric field gradients (18 atoms, 75 k-points, spin-polarised): 57 s on 16 vCPUs (Intel Xeon).", "r²SCAN+U+rVV10 single point (18 atoms, 75 k-points, spin-polarised): 59 s on 16 vCPUs (Intel Xeon).", "Together these used 31 vCPU-minutes."]}}